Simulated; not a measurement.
{"formula": "Cs3Sc2Cl9", "space_group": "R-3c", "property": "orbital make-up of the electronic states", "method": {"name": "r²SCAN+rVV10, with Löwdin's projections of the states", "program": "our DFT code", "known_error": "In our tests on 61 crystals, our DFT code and VASP agreed within 0.05 eV on a centre and 1 point on a share nine times in ten, but another choice of orbitals often changes a share by 10 to 60% of itself, and typically moves a centre by 0.1 eV, or by 0.3 for an early metal's d and 0.7 for a metal's p."}, "notes": ["Our DFT code projects the states on free atoms' orbitals, made orthogonal by Löwdin's method, and our own script averages over energy, so counts and shares are approximate.", "A shell's centre is the mean energy of the middle 80% of its filled states, over all its element's atoms, and its marks are the means around their 10% and 90% points. Its count includes its share of the bonds, so a formally empty shell has one too.", "Energies are from the valence-band top, and states are counted down to −17 eV. A shell may have gaps between its marks, so its centre is a mean and needn't be a level. Weight in a distant band can pull a mark far out, and the centre too.", "The shares of the highest filled and the lowest empty state are means over any states that are degenerate with them. Those within 0.3 eV can differ, since a flatter band nearby can outweigh that state.", "The rest of the states lies in shells that aren't named, such as most elements' outer s, or in no orbital, as between the atoms. Most metals' empty p shells aren't projected on, so their neighbours' counts and shares take in part of that weight.", "The empty d shell of Cs isn't projected on, so the other atoms' shares take in part of that weight.", "The d shell of Sc is wide enough to take in part of the neighbours' states, so its weight in the filled states can be too high.", "These states are calculated without spin–orbit coupling, which would split Cs 5p.", "The remaining notes are on the crystal's structure and ground state.", "The gap of a halide in r²SCAN+rVV10 is typically 25 to 35% too narrow, by our tests."], "structure": {"cell": {"a": 12.598, "c": 17.848}, "sites": [["Cs", "18e", 0.339, 0, 0.25], ["Sc", "12c", 0, 0, 0.1518], ["Cl", "18e", 0.847, 0, 0.25], ["Cl", "36f", 0.0035, 0.1694, 0.4118]], "relaxed_in": "r²SCAN+rVV10", "starting_structure": "a measured one from the Crystallography Open Database"}, "values": {"filled_shells": {"Cs 5p": {"electrons_per_atom": 6.0, "centre_eV": -5.73, "lower_mark_eV": -5.8, "upper_mark_eV": -5.4}, "Sc 3d": {"electrons_per_atom": 1.5, "centre_eV": null, "lower_mark_eV": null, "upper_mark_eV": -0.8}, "Cl 3p": {"electrons_per_atom": 5.6, "centre_eV": -1.19, "lower_mark_eV": -2.4, "upper_mark_eV": -0.2}}, "shares_within_0.3_eV_of_the_valence_band_top_percent": {"Cl 3p": 98, "Sc 3d": 1, "the rest": 1}, "shares_within_0.3_eV_of_the_conduction_band_bottom_percent": {"Sc 3d": 85, "Cl 3p": 10, "the rest": 4}, "shares_of_the_highest_filled_state_percent": {"Cl 3p": 100}, "shares_of_the_lowest_empty_state_percent": {"Sc 3d": 82, "Cl 3p": 13, "the rest": 5}}, "ground_state": {"method": "r²SCAN+rVV10", "program": "our DFT code", "energy_above_hull_meV_per_atom": 0, "magnetic_order": "none"}, "notes_on_the_results": {"notes": ["Part of Sc 3d lies far down, among the s bands, which pull its lower mark down to −10.7 eV, and can pull its centre too, which comes out at −2.31 eV, so neither is given as a value.", "The highest energy at which Cs 5p holds most of the states is −5.62 eV, and the next band begins 2.45 eV above that."]}, "run_times": {"this_property": ["Our DFT code, r²SCAN+rVV10 single point with density of states (28 atoms, 3×3×3 k-mesh, 6×6×6 k-mesh for the density of states): 45 s on 16 vCPUs (AMD EPYC)."]}}